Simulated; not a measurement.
{"formula": "Sr2Pt4GaGe3", "space_group": "P-4m2", "property": "optical response and colour of a metal", "method": {"name": "r²SCAN", "program": "dft", "known_error": "In our tests on 21 metals, its reflectance near 633 nm missed the measured one by 4 percentage points in the median, but by 19 to 28 in copper, TiN and AuAl₂, and in an earlier test by 38 in VN."}, "notes": ["The spectrum is that of independent particles, without local fields or spin–orbit coupling. The free electrons' damping isn't calculated, but taken as 0.1 eV. The transitions between bands are smeared by 0.1 eV, and their lifetimes, which would smooth peaks and dips, are left out.", "A reflectance is a flat surface's at normal incidence, and the colour is that of its mirror reflection in daylight. They and ε are means over polarisations. The film is free-standing and has that mean ε, and the sunlight is AM1.5G. The sphere is far smaller than the wavelength, and a value for a range is a mean over photon energy. The dip is the lowest clear local minimum from 390 to 750 nm, and its place is only rough.", "The lowest plasmon is taken as the first energy at which ε₁ rises through zero with an ε₂ under 2, or under 5 if that zero is sharp. The strongest peak of energy loss can lie far higher. Over 8 eV ε₁ often grazes zero, so the plasmon can be many eV wide, and another zero could have counted. Its energy hasn't been tested against measurement."], "values": {"unscreened_plasma_energy_of_free_electrons_eV": 4.58, "least_unscreened_plasma_energy_over_polarisations_eV": 3.15, "polarisation_of_plasmon_and_onset": "across c", "lowest_plasmon_eV": 13.83, "interband_onset_eV": null, "reflectance_percent": {"450 nm": 49, "550 nm": 62, "633 nm": 63, "650 nm": 62}, "permittivity_at_633_nm": {"ε1": -8.8, "ε2": 16}, "dip_in_reflectance": {"wavelength_nm": 670, "reflectance_percent": 61}, "interband_ε2": {"0.5 eV": 80, "0.75 eV": 42, "1 eV": 38, "1.25 eV": 27, "1.5 eV": 18, "2 eV": 15, "3 eV": 6.7, "5 eV": 5.7}, "plasmonic_quality_−ε1/ε2_at_633_nm": 0.56, "colour_CIELAB": {"L*": 82, "a*": -1, "b*": 12, "C*": 12}, "sunlight_absorbed_by_an_opaque_piece_percent": 36, "daylight_through_a_10_nm_film_percent": 36, "width_of_hyperbolic_range_eV": 0.0, "absorption_of_a_small_sphere_in_water_um2_per_um3": {"400 to 700 nm": 29, "700 to 1350 nm": 5.5}, "mean_interband_ε2_from_800_to_2500_nm": 37}, "structure": {"cell": {"a": 4.402, "c": 10.152}, "sites": [["Sr", "2g", 0, 0.5, 0.2519], ["Pt", "1a", 0, 0, 0], ["Pt", "1b", 0.5, 0.5, 0], ["Pt", "2g", 0, 0.5, 0.6266], ["Ga", "1c", 0.5, 0.5, 0.5], ["Ge", "1d", 0, 0, 0.5], ["Ge", "2g", 0, 0.5, 0.8744]], "relaxed_in": "r²SCAN", "starting_structure": "a calculated one from the Alexandria database"}, "ground_state": {"method": "r²SCAN", "program": "dft", "energy_above_hull_meV_per_atom": 1, "magnetic_order": "none"}, "notes_on_the_results": {"notes": ["The free electrons' plasma energy is 4.58 eV (5.1 across c and 3.1 along c). The plasmon is given for light polarised across c, where the crystal conducts best. That polarisation's ε₁ first rises through zero at 4.00 eV, but with an ε₂ of 6.1 that is too damped to count as a plasmon. The lowest zero that is sharp, or has little loss, is the plasmon at 13.83 eV.", "Up to 8 eV, the mean ε₂ of the transitions between bands has a local peak of 6.8 at 6.1 eV. For light polarised across c, the ε₂ of the transitions between bands is already over 1 at 0.3 eV, the lowest energy that is looked at, so no onset is given. A clear window, in which it stays under 1 just above the plasmon, is looked for only where the plasmon lies under 5 eV.", "At 633 nm, by axis, ε is −5.5 + 16i across c and −15 + 15i along c. Depending on the polarisation, it reflects 58% across c and 73% along c, a contrast of 15 points.", "The absorption of a small sphere of it in water has no strong, clear peak between 0.5 and 5 eV. The sphere's plasmon needs ε₁ near −3.5 and a small ε₂.", "From 3.15 eV to 4.00 eV, ε₁ is negative for one polarisation and positive for another, and that is the widest of several such stretches. But to count as hyperbolic it has to be larger in size than ε₂ in both, and no such range is 0.05 eV wide. Within that stretch it comes nearest at 3.64 eV, where ε is −1.2 + 6.8i across c and 1.6 + 4.5i along c."]}, "run_times": {"this_property": ["r²SCAN single point with independent-particle optics (10 atoms, 294 k-points, 147-point k-mesh for the optics, 165 bands, k·p interpolation between the k-points): 2.1 min on 4 vCPUs (AMD EPYC)."]}}